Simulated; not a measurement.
{"formula": "K2UGeS4", "space_group": "P2/m", "property": "magnetic ground state among collinear orders", "method": {"name": "r²SCAN+rVV10", "program": "dft", "known_error": "On compounds of Ce, Yb and the actinides in our tests, it told rightly whether a magnet has a net moment or is an antiferromagnet in 29 of 41, and gave moments to 30 of 43 that have no magnetic order. Its competing phases and elements may have used any of our builds. Put on one zero, their energies agreed within 0.13 meV per atom in nine of ten, but about one magnetic run in fifty ended in another state."}, "notes": ["The moments are spins alone, and a site's is that within a sphere whose radius is about 0.4 of its atom's shortest bond.", "A label such as S1 counts that element's sites, in the structure's order.", "The values with spin–orbit coupling rest on a further run, with no atom moved and the spins started along c. All the others leave it out. A small change in an actinide's spin doesn't show that the coupling matters little.", "A partly filled 5f shell has several states in r²SCAN, and a calculation can end in one that is up to 0.1 eV per atom above the lowest, with another gap and another ranking of the magnetic orders.", "The moments on uranium are the spins alone, without the orbital moment, which opposes the spin and is usually as large or larger. The real moments on uranium, and their order, may be quite different, or they may vanish.", "r²SCAN puts the filled 5f levels of uranium too high and the empty ones too low, so the real gap may be much wider than r²SCAN's."], "caution": "Some of these results are doubtful; see the notes after them.", "structure": {"cell": {"a": 6.977, "b": 4.07, "c": 7.505, "beta": 107.72}, "sites": [["K", "1a", 0, 0, 0], ["K", "1e", 0.5, 0.5, 0], ["U", "1f", 0, 0.5, 0.5], ["Ge", "1g", 0.5, 0, 0.5], ["S", "2m", 0.2321, 0, 0.702], ["S", "2n", 0.2581, 0.5, 0.3016]], "relaxed_in": "r²SCAN+rVV10", "starting_structure": "a calculated one from the Alexandria database"}, "values": {"magnetic_order": "antiferromagnetic", "kind_of_order_is_decided_in_this_method": false, "net_moment_μB_per_formula_unit": 0.0, "site_moments_μB": {"U": [1.9, -1.9], "S1": [0.04, -0.04], "S2": [0.05, -0.05]}, "with_spin_orbit": {"sizes_of_spin_moments_μB": {"U": 1.79}}, "without_it_on_the_same_k_points": {"sizes_of_spin_moments_μB": {"U": 1.9}}, "list_of_orders": [{"order": "the ground state's order (spins opposed in none of the U–U pairs at 4.07 Å, all at 6.98 Å and none at 7.50 Å)", "energy_meV_per_magnetic_atom": -0.9}, {"order": "spins opposed in none of the U–U pairs at 4.07 Å, all at 6.98 Å and all at 7.50 Å", "energy_meV_per_magnetic_atom": -0.9}, {"order": "parallel spins", "energy_meV_per_magnetic_atom": 0}, {"order": "spins opposed in none of the U–U pairs at 4.07 Å, none at 6.98 Å and all at 7.50 Å", "energy_meV_per_magnetic_atom": 0.0}, {"order": "spins opposed in all of the U–U pairs at 4.07 Å, none at 6.98 Å and all at 7.50 Å", "energy_meV_per_magnetic_atom": 14.6}]}, "ground_state": {"method": "r²SCAN+rVV10", "program": "dft", "energy_above_hull_meV_per_atom": 66}, "notes_on_the_results": {"notes": ["By their coarse meshes of k-points, the list's energies can be several meV off.", "The magnetic order is undecided, since the lowest states are too close to rank with confidence. One of them has a net moment of 2.0 μB per formula unit, and the values are for another. Spins are parallel out to 4.07 Å, and opposed in all of the U–U pairs at 6.98 Å and in none at 7.50 Å. The spins form alternating (100) layers, 6.6 Å apart.", "This is the lowest state found from ten collinear starts. The list's distances and energies, per U, are from rougher runs with fewer k-points, on the structure relaxed from parallel spins. With the full k-points, and relaxed only where that promised a gain, this state lies 0.9 meV per U below parallel spins. Relaxing this order promised next to no gain, so its structure is the one to which the parallel start relaxed. The gap depends on the order: in r²SCAN+rVV10 and on the same k-points, another state, with a net moment of 2.0 μB per formula unit, has a gap that is 0.05 eV narrower. The list leaves out further states, from +7.2 up."]}}